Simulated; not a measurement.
{"formula": "Ag2CuAsS4", "space_group": "I-4", "property": "point defect", "of": {"defect": "S vacancy"}, "method": {"name": "r²SCAN supercell at one k-point, searched from several starting structures in PBEsol, corrected for its size, and set against HSE06's band edges", "program": "VASP 6.6.1, with our DFT code for the band edges and the permittivity, and pydefect 0.10.1 for the correction", "known_error": "Seven anion vacancies' levels were 0.6 eV from measured ones on average; formation energies were 0.5 eV off for Schottky and Frenkel pairs, nearly all in halides, and a like calculation of neutral oxygen vacancies was 0.8 eV off."}, "notes": ["The remaining notes are on the crystal's structure and ground state.", "r²SCAN puts Cu's and Ag's filled d levels too high, so such a compound's gap is typically 0.6 to 1.1 eV too narrow, and can close."], "caution": "Some of these results are doubtful; see the notes after them.", "structure": {"cell": {"a": 5.696, "c": 10.343}, "sites": [["Ag", "2a", 0, 0, 0], ["Ag", "2c", 0, 0.5, 0.25], ["Cu", "2b", 0, 0, 0.5], ["As", "2d", 0, 0.5, 0.75], ["S", "8g", 0.2045, 0.7426, 0.6251]], "relaxed_in": "r²SCAN", "starting_structure": "a calculated one from the Alexandria database"}, "values": {"host_band_gap_eV": 1.34, "stable_charges": [0], "further_charges_may_be_stable": true, "transition_levels": [], "formation_energy_with_fermi_level_at_valence_band_top_eV": {"0": 0.74}, "formation_energy_with_fermi_level_in_mid_gap_eV": 0.74, "growth_for_these_energies": {"favours_the_defect": "most", "chemical_potentials_from_elements_at_0_K_eV": {"S": -0.01}, "in_equilibrium_with": ["the phases into which the crystal would decompose, in its place", "solid AgS₂ (structure by analogy)", "solid Ag₇AsS₆ from the Materials Project", "solid Ag₃AsS₄ from the Materials Project"]}}, "ground_state": {"method": "r²SCAN", "program": "our DFT code", "energy_above_hull_meV_per_atom": 13, "magnetic_order": "none"}, "notes_on_the_results": {"notes": ["Charges from +2 to 0 were calculated, in a supercell of 48 atoms whose images lie 10.4 Å apart. There, at one mean-value k-point, away from Γ, VASP relaxed six defect structures with PBEsol, and then, with r²SCAN, the best at each charge that the defect held. A relaxation stops, often at its first step in the second functional, once it is predicted to gain under 4 meV more in the first or 8 meV in the second, and that gain is counted. One that runs out of steps may have up to 50 meV left. The size correction (after Kumagai and Oba) uses a static permittivity taken as 12.3 to 12.5 by axis. In our DFT code's perturbation theory with r²SCAN a polar vibration is too near zero in frequency to fix the permittivity, and that vibration is taken as real and very soft.", "Aligned by the mean electrostatic potential, HSE06's valence-band top lies 0.52 eV below r²SCAN's, and its conduction-band bottom 0.22 eV above r²SCAN's, whose gap is 0.60 eV with the supercell's settings. Unless it is said below, a deep level stays put while those edges move, so its depth changes by that edge's shift.", "The defect is neutral at every Fermi level, with no level in the gap.", "At a charge of 0, its nearest As (at first 2.22 Å away) moves about 0.2 Å inwards, its nearest Cu (at first 2.28 Å away) moves about 0.75 Å outwards, and its 2 nearest Ag (at first 2.53 to 2.58 Å away) move about 0.65 Å outwards.", "These energies put the crystal 13 meV per atom above its competing phases of other formulas, which is within the functional's error, so it is taken as level with them, which narrows the chemical potentials' range or fixes them.", "No run was made at a negative charge, since the search stops where PBEsol shows no level of the defect's own for more electrons, so such a state isn't ruled out."]}, "run_times": {"this_property": ["Our DFT code, r²SCAN single point (8 atoms, 4×4×4 k-mesh): 7 s on 4 vCPUs (AMD EPYC).", "Our DFT code, HSE06 single point with band energies (8 atoms, 5×5×5 k-mesh, bands at 3 k-points): 78 s on 16 vCPUs (AMD EPYC).", "Our DFT code, r²SCAN single point with band energies (8 atoms, 5×5×5 k-mesh, bands at 4 k-points): 7 s on 4 vCPUs (AMD EPYC).", "Our DFT code, r²SCAN DFPT Γ-point phonons, permittivity and Born charges with their ground state (8 atoms, 245 k-points, 9×9×9 k-mesh for the density and further k-points of its own for the field's response): 98 s on 16 vCPUs (AMD EPYC).", "pydefect, finite-size charge corrections, 3 runs: 2 s each on 4 vCPUs (AMD EPYC), summing to 6 s.", "Its runs, timed or not, include those on the perfect crystal, and any on an element, but not those behind its hull of competing phases."]}}